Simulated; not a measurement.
{"title": "The binding of Mg–O pairs in Al", "host": {"structure": "face-centred cubic", "space_group": "Fm-3m (225)", "sites_in_the_supercell": 108, "its_shortest_side_Å": 12.0}, "method": "Plane-wave PAW DFT in VASP 6.6.1, at 0 K and with no zero-point energy, in one periodic supercell of the ideal crystal. The learned potential PET-MAD proposed starts, and r²SCAN relaxed them. PBEsol and RPBE are single points on those structures, scaled to each one's own volume, and might themselves prefer others. r²SCAN is corrected to a denser k-mesh, on which the other two ran self-consistently. All three share r²SCAN's correction for elastic images. Relaxations were at a fixed lattice, at 420 eV on a 2×2×2 shifted mesh. The pairs' began shaken, and any symmetry that they nearly ended with was then made exact. The guests' values are from final single points at 500 eV, on a 4×4×4 shifted mesh in r²SCAN, with Gaussian smearing of 0.2 eV extrapolated to none. The denser mesh is 6×6×6 shifted, with r²SCAN's density held, so VASP warns of its stress and forces, which aren't used. The potential relaxed 35 placings of the pair, and r²SCAN 3 of those: the nearest few, and the potential's lowest. So a lower form, or a bound one further apart, can have been missed. Sites are compared without the correction for images, with a replaced atom going to the bulk. No run with a guest had spin.", "definitions": "A binding energy is the total energy of the two lone guests' cells, less that of the pair's cell and the perfect one, so it's positive where they attract. It's corrected for each cell's elastic energy with its periodic images, by point dipoles in an anisotropic continuum, from r²SCAN's stresses and stiffness in all three methods. Each guest is on the site that r²SCAN found lowest for it alone, of those listed as tried, and may shift in a pair. Only the lowest place of each sort is given, and another, such as a second kind of void, can lie within 0.03 eV. The host lacks only the atoms that the guests replace. No further vacancy, antisite or third guest takes part, and nothing precipitates, though any of those may lie far lower. Spins are collinear, with no spin–orbit coupling. A relaxation volume is that by which the free crystal would swell, and a moment is that in the atom's own sphere. A guest's neighbours are the host's atoms up to 0.35 Å beyond its nearest. A lone guest's offset of under 0.1 Å from its site may only be left from a shaken start.", "lab_check": "Pairs of a substitutional and an interstitial guest missed our mark against measurements. For O with Ti, V and Ta in Nb, r²SCAN binds too weakly by 0.19, 0.14 and 0.24 eV (27, 25 and 80%), so its mean error is 37% of their mean binding, where the mark was 30%. The signs and the order are right. Those measurements (Lauf and Altstetter, Acta Metall. 27, 1979) rest on a model of trapping in alloys of a few per cent. No other host, and no interstitial but O, was checked.", "known_errors": "The cell's size is probably the largest error. Going from 108 to 256 atoms moved r²SCAN's binding energy of the closest pair by 0.004 eV (2%) for Al–Al in Cu and 0.005 (10%) for Cu–Cu in Al, but by 0.08 (48%) for Ti–O in Al, whose greatest fell by 0.06 (60%). So one of under about 0.1 eV may be the cell's, even where the methods agree. Relaxing at the coarser settings can leave 0.02 eV, which is 20% of a weak binding of 0.1 eV. In five cases, denser meshes moved r²SCAN's by up to 0.024 eV (at most 14% of a case's largest), and the other two methods', with the shared correction, by up to 0.04 (at most 42%). In two, a higher cutoff with harder datasets moved them by up to 0.008 eV (5%). Those tests moved a lone guest's relaxation volume by up to 1.3 Å³ (20%). A harder search with the same potential, from another seed, found no lower pair in 6 of 6 cases. All these tests were in Al or Cu, but for one of the self-consistent mesh in Mo. Halving the smearing moves a binding energy by 0.005 eV on average (5% of a weak one), and by up to 0.025. No second code has repeated these values.", "host's_volume_per_atom_Å³": {"r²SCAN": 15.85, "PBEsol": 16.19, "RPBE": 16.76}, "lone_guests_in_r²SCAN": {"Mg": {"site": "in place of Al", "neighbours_Å": "12 Al at 2.85", "off_its_site_Å": 0.0, "Bader_charge": 1.5, "relaxation_volume_Å³": 4.7, "principal_elastic_dipoles_eV": [2.7, 2.7, 2.7]}, "O": {"site": "between the sites", "other_sites_tried_eV_above_it": {"off-centre in a vacancy of Al": 0.64}, "neighbours_Å": "4 Al at 1.87", "Bader_charge": -1.86, "relaxation_volume_Å³": 8.4, "principal_elastic_dipoles_eV": [4.9, 4.9, 4.9]}}, "pairs": [{"distance_Å": 1.96, "binding_energy_eV": {"r²SCAN": 0.221, "PBEsol": 0.183, "RPBE": 0.199}, "of_which_the_corrections_eV": {"for_images": 0.01, "r²SCAN's_to_the_densest_mesh": 0.037}, "r²SCAN": {"shared_neighbours": 3, "host's_largest_move_Å": 0.15, "Mg": {"neighbours_Å": "3 Al at 2.79, 6 Al at 2.88, 3 Al at 3.03", "off_its_site_Å": 0.11, "Bader_charge": 1.53}, "O": {"neighbours_Å": "3 Al at 1.84", "Bader_charge": -1.82}}}, {"distance_Å": 3.34, "binding_energy_eV": {"r²SCAN": -0.023, "PBEsol": -0.016, "RPBE": -0.018}, "of_which_the_corrections_eV": {"for_images": 0.01, "r²SCAN's_to_the_densest_mesh": 0.025}, "r²SCAN": {"shared_neighbours": 2, "host's_largest_move_Å": 0.15, "Mg": {"neighbours_Å": "2 Al at 2.84, 3 Al at 2.85, 3 Al at 2.86, 4 Al at 2.89", "off_its_site_Å": 0.03, "Bader_charge": 1.49}, "O": {"neighbours_Å": "2 Al at 1.87, 2 Al at 1.88", "Bader_charge": -1.86}}}, {"distance_Å": 4.39, "binding_energy_eV": {"r²SCAN": 0.037, "PBEsol": 0.029, "RPBE": 0.025}, "of_which_the_corrections_eV": {"for_images": 0.01, "r²SCAN's_to_the_densest_mesh": 0.024}, "r²SCAN": {"shared_neighbours": 1, "host's_largest_move_Å": 0.15, "Mg": {"neighbours_Å": "1 Al at 2.77, 3 Al at 2.84, 2 Al at 2.85, 2 Al at 2.86, 4 Al at 2.87", "off_its_site_Å": 0.03, "Bader_charge": 1.5}, "O": {"neighbours_Å": "4 Al at 1.87", "Bader_charge": -1.86}}}], "greatest_binding_energy_of_these_eV": {"r²SCAN": 0.221, "PBEsol": 0.183, "RPBE": 0.199}, "the_methods'_agreement": {"the_closest_form": "attracts in r²SCAN, PBEsol and RPBE", "each_method's_lowest_form": "attracts in r²SCAN, PBEsol and RPBE", "methods_that_prefer_another_form_than_r²SCAN's_by_over_0.02_eV": "none"}, "pairing_constant": {"about": "The number of pairs over the product of the lone guests' numbers, all three counted per host atom, in a dilute solution at equilibrium. It's summed over the listed forms that bind, each by its number of orientations, and has no vibrational or magnetic entropy, so it's good only to an order of magnitude at best. It's less sure where a lone guest rattles on its site, as F does in Cu, whose 24 orientations could as well count as one. The guests may not move fast enough to reach it.", "log10_at_100_°C": {"r²SCAN": 3.6, "PBEsol": 3.1, "RPBE": 3.3}, "log10_at_400_°C": {"r²SCAN": 2.3, "PBEsol": 2.1, "RPBE": 2.2}}, "atoms_near_r²SCAN's_lowest_pair_Å": "Mg 0.00 0.00 0.00; O -1.13 -1.13 1.13; Al -2.14 0.03 2.14; Al -2.14 -2.14 -0.03; Al 0.03 -2.14 2.14; Al 1.97 1.97 0.06; Al 1.97 -0.06 -1.97; Al -0.06 1.97 -1.97; Al 1.98 -0.06 2.08; Al -2.08 1.98 0.06; Al -0.06 1.98 2.08; Al 1.98 -2.08 0.06; Al -2.08 -0.06 -1.98; Al -0.06 -2.08 -1.98; Al -2.06 -4.10 2.06; Al -4.10 -2.06 2.06; Al -2.06 -2.06 4.10; Al -4.09 -0.06 0.06; Al -0.06 -0.06 4.09; Al -0.06 -4.09 0.06", "doubts": ["Some of these results are doubtful; see the notes after them."], "notes_on_the_results": {"doubts": ["At 3.34 and 4.39 Å, the correction to the densest mesh is over half the size of r²SCAN's binding energy, and a denser one could change it again. The methods share that mesh, so their agreement doesn't test it."]}, "run_times": ["a reference's energy against its size, by r²SCAN in VASP (1 atoms): 53 s on 32 vCPUs (AMD EPYC).", "a reference's energy against its size, by PBEsol in VASP (1 atoms): 31 s on 32 vCPUs (AMD EPYC).", "a reference's energy against its size, by RPBE in VASP (1 atoms): 35 s on 32 vCPUs (AMD EPYC).", "a relaxation by r²SCAN at the quick settings, in VASP, 10 runs (108 to 109 atoms): 159 to 1,145 s each on 32 vCPUs (AMD EPYC, Intel Xeon).", "the strained host, for its stiffness, by r²SCAN in VASP, 6 runs (1 atoms): 191 to 357 s each on 32 vCPUs (AMD EPYC).", "tests of the perfect cell for a distortion and a moment, by r²SCAN in VASP (108 atoms): 1,274 s on 32 vCPUs (AMD EPYC).", "a single point by r²SCAN at the final settings, and on a denser mesh with its density held, in VASP, 7 runs (108 to 109 atoms): 702 to 6,368 s each on 32 vCPUs (AMD EPYC, Intel Xeon).", "a search with the learned potential PET-MAD, 6 runs: 41 to 169 s each on 8 vCPUs (AMD EPYC, Intel Xeon).", "a single point by PBEsol at the final settings, in VASP, 6 runs (108 to 109 atoms): 220 to 2,956 s each on 32 vCPUs (AMD EPYC, Intel Xeon).", "a single point by RPBE at the final settings, in VASP, 6 runs (108 to 109 atoms): 218 to 3,384 s each on 32 vCPUs (AMD EPYC, Intel Xeon)."]}